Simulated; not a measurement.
{"formula": "SrZnO2", "space_group": "P3_121", "property": "electronic permittivity and Born charges", "method": {"name": "HSE06 perturbation theory, with the ions held, on the structure from r²SCAN", "program": "dft", "known_error": "In our tests of HSE06 on 19 crystals without moments, the electronic permittivity was typically 2% from the measured one, and at worst 35% too low."}, "notes": ["The indices and the reflectance, at normal incidence, hold well below the gap and above the vibrations, and the polarisability is by Clausius and Mossotti's relation. A single permittivity is a mean over directions, and the single index and the reflectance follow from the mean electronic permittivity. The principal indices are listed lowest first, and the birefringence is their spread.", "Tensors have x along a and y in the plane of a and b, and a Born tensor is that of the atom at its site's listed position, with a row for each direction of the field.", "The structure's stability wasn't tested in HSE06.", "The remaining notes are on the crystal's structure and ground state.", "The gap in r²SCAN is typically 20 to 30% too narrow, by our tests."], "structure": {"cell": {"a": 5.681, "c": 6.517}, "sites": [["Sr", "3a", 0.3485, 0, "1/3"], ["Zn", "3b", 0.4061, 0, "5/6"], ["O", "6c", 0.0986, 0.6866, 0.9464]], "relaxed_in": "r²SCAN", "starting_structure": "a calculated one from the Alexandria database"}, "values": {"electronic_permittivity": 3.39, "refractive_index": 1.84, "principal_refractive_indices": [1.839, 1.839, 1.843], "birefringence": 0.004, "reflectance_below_the_gap": 0.087, "electronic_polarisability_Å3_per_formula_unit": 6.42, "electronic_permittivity_tensor": [[3.38, 0, 0], [0, 3.38, 0], [0, 0, 3.39]], "born_charges_e": [{"site": "Sr", "mean": 2.41, "tensor": [[2.2, 0, 0], [0, 2.65, -0.1], [0, -0.05, 2.39]]}, {"site": "Zn", "mean": 1.91, "tensor": [[1.77, 0, 0], [0, 2.06, -0.05], [0, -0.24, 1.9]]}, {"site": "O", "mean": -2.16, "tensor": [[-2.07, -0.39, 0.2], [-0.25, -2.27, 0.22], [0.11, 0.27, -2.15]]}]}, "ground_state": {"method": "r²SCAN", "program": "dft", "energy_above_hull_meV_per_atom": 27, "magnetic_order": "none"}, "notes_on_the_results": {"notes": ["The remaining notes are on the crystal's structure and ground state.", "The crystal lies 27 meV per atom above another structure of this formula, a measured one (COD 1540012) in space group Pnma."]}, "run_times": {"this_property": ["HSE06 single point (12 atoms, 3×3×3 k-mesh): 9 s on 16 vCPUs (AMD EPYC).", "HSE06 DFPT permittivity and Born charges with their ground state (12 atoms, 3×3×3 k-mesh, further k-points of its own for the field's response): 43 s on 16 vCPUs (AMD EPYC).", "Together these used 14 vCPU-minutes."]}}